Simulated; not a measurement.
{"formula": "In3Te4", "space_group": "R-3m", "property": "vacancy", "of": {"defect": "In vacancy", "site": ["In", "3a", 0, 0, 0], "charge": 0}, "method": {"name": "r²SCAN+rVV10 supercell, relaxed in a fixed cell", "program": "dft", "known_error": "In 25 pure metals the vacancy's energy was 0.3 eV from the measured one on average and up to 1.1 eV off; no alloy or metallic compound was checked, and of magnetic compounds only two oxides, whose O vacancies were 0.3 and 0.9 eV too high."}, "notes": ["It is in a supercell of 49 atoms that repeats every 11.3 Å.", "Its cell was run without spin, so no moment was looked for.", "In the compound the chemical potential of In is at most its element's, and wherever it is lower, the vacancy costs less by as much.", "An element's sites are numbered in the order in which the structure lists them.", "The values leave out spin–orbit coupling."], "values": {"formation_energy_with_its_atom_put_in_its_element_eV": 1.02, "the_same_with_no_atom_moved_eV": 1.34, "element_as": "fcc In (space group Fm-3m)", "change_of_net_moment_muB": null}, "structure": {"cell": {"a": 4.279, "c": 41.023}, "sites": [["In", "3a", 0, 0, 0], ["In", "6c", 0, 0, 0.4257], ["Te", "6c", 0, 0, 0.1279], ["Te", "6c", 0, 0, 0.2907]], "relaxed_in": "r²SCAN+rVV10", "starting_structure": "a calculated one from the Materials Project"}, "ground_state": {"method": "r²SCAN+rVV10", "program": "dft", "energy_above_hull_meV_per_atom": 23, "magnetic_order": "none"}, "notes_on_the_results": {"notes": ["Of the sites that DFT relaxed, the cheapest is In1.", "Relaxing moves the nearest atoms: 6 Te by 0.04 Å outwards on average.", "A learned potential (PET-OMat) gave DFT its first guesses, and found no other low minimum by pushing the atoms around this vacancy. Also relaxed: In2 from a pushed guess, 0.90 eV higher (its largest move is In's 0.64 Å); In2 from its first guess, 1.02 eV higher (its largest move is Te's 0.25 Å)."]}, "run_times": {"this_property": ["The learned potential PET-OMat, relaxations of a supercell with a vacancy (48 atoms, 2 defect positions): 55 s on 16 vCPUs (AMD EPYC).", "r²SCAN+rVV10 relaxation in a fixed cell, 4 runs (18 k-points): from 56 s (48 atoms, 5 steps) to 1.8 min (48 atoms, 6 steps) on 16 vCPUs (AMD EPYC), summing to 5.2 min.", "r²SCAN+rVV10 single point, 4 runs: from 28 s (7 atoms, 700 k-points) to 2.4 min (48 atoms, 100 k-points) on 16 vCPUs (AMD EPYC), summing to 4.2 min.", "r²SCAN+rVV10 single point (7 atoms, 126 k-points): 16 s on 4 vCPUs (Intel Xeon 6975P-C).", "Together these used 2.8 vCPU-hours.", "Its runs, timed or not, include those on the perfect crystal, but not any shared ones behind its element's energy."]}}